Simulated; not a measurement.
{"formula": "Rh5SnB2", "space_group": "Immm", "property": "Mössbauer parameters", "of": {"nucleus": "119Sn"}, "method": {"name": "r²SCAN", "program": "dft", "known_error": "In our tests its isomer shifts missed 27 measured ones by 0.12 mm/s on average, and its splittings were typically a quarter off, and too large for tin(II)."}, "notes": ["The parameters are for atoms at rest. Velocities are for the γ ray of 23.87 keV. The splitting has the sign of eQVzz, for the excited level's tabulated quadrupole moment Q of −132 mb (Stone, IAEA, INDC(NDS)-0833, 2021).", "The isomer shift is against CaSnO₃ or SnO₂, from the density at the nucleus by a straight line that is fitted to the measured shifts of 27 sites. How well it ranks similar crystals hasn't been tested.", "Spin–orbit coupling is left out, which can move the gradients at and beside Sn. In our tests it moved some heavy elements' by next to nothing, and Bi's in Bi₂Se₃ by over half."], "values": {"sites": {"Sn": {"isomer_shift_mm_per_s": 1.53, "quadrupole_splitting_mm_per_s": -1.03, "Vzz_1e21_V_per_m2": 12.4, "asymmetry": 0.1, "Vzz_axis": "along a"}}}, "structure": {"cell": {"a": 3.205, "b": 5.527, "c": 11.726}, "sites": [["Rh", "2a", 0, 0, 0], ["Rh", "8l", 0, 0.2582, 0.3434], ["Sn", "2d", 0.5, 0, 0.5], ["B", "4i", 0, 0, 0.1992]], "relaxed_in": "r²SCAN", "starting_structure": "a calculated one from the Alexandria database"}, "ground_state": {"method": "r²SCAN", "program": "dft", "energy_above_hull_meV_per_atom": 53, "magnetic_order": "none"}, "notes_on_the_results": {"notes": ["By Löwdin's projections, Sn's valence shell holds 1.34 s and 2.65 p electrons, of which the p orbital along the axis of Vzz holds 0.79 electrons, and the two across it 0.93 each on average. These counts move charge from anions to cations, so they compare only between sites with like neighbours, and to about 0.03 electron. In our tests an imbalance of under 0.2 electron followed the gradient poorly. In a few test crystals an s electron was worth about +3.6 mm/s of shift, and a p electron −0.4."]}, "run_times": {"this_property": ["r²SCAN single point with electric field gradients, 2 runs (8 atoms): 13 s (2,000 k-points) and 17 s (4,096 k-points) on 16 vCPUs (AMD EPYC).", "r²SCAN single point (8 atoms, 1,024 k-points): 28 s on 4 vCPUs (AMD EPYC).", "Together these used 9.9 vCPU-minutes."]}}